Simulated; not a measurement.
{"formula": "CaMg2In9", "space_group": "P4/mmm", "property": "plasma frequency and Fermi velocity", "method": {"name": "r²SCAN", "program": "The DFT code and BoltzTraP2 26.3.1", "known_error": "In our tests on 28 metals, its plasma frequencies missed the measured ones by 13% in the median and were mostly too high, most of all in the magnets Fe and FeSn, at 1.7 and 2.6 times the measured."}, "notes": ["BoltzTraP2 interpolated the bands from 8265 irreducible k-points. The sums over the Fermi surface are at 300 K, without spin–orbit coupling. The plasma frequency is Drude's, unscreened. All electrons are taken to have one mean free path λ, which isn't calculated. Correlations that make electrons heavier are left out."], "structure": {"cell": {"a": 4.637, "c": 13.832}, "sites": [["Ca", "1a", 0, 0, 0], ["Mg", "2g", 0, 0, 0.3335], ["In", "1c", 0.5, 0.5, 0], ["In", "2e", 0, 0.5, 0.5], ["In", "2h", 0.5, 0.5, 0.3355], ["In", "4i", 0, 0.5, 0.174]], "relaxed_in": "r²SCAN", "starting_structure": "a calculated one from the Alexandria database"}, "values": {"plasma_frequency_eV": 6.97, "rms_fermi_velocity_1e5_m_per_s": 10.4, "resistivity_times_mean_free_path_1e-16_ohm_m2": 11.2, "lowest_plasma_frequency_eV": 6.42, "highest_plasma_frequency_eV": 7.23, "resistivity_times_mean_free_path_along_best_axis_1e-16_ohm_m2": 10.6, "resistivity_times_mean_free_path_along_worst_axis_1e-16_ohm_m2": 12.6}, "ground_state": {"method": "r²SCAN", "program": "dft", "energy_above_hull_meV_per_atom": 26, "magnetic_order": "none"}, "notes_on_the_results": {"notes": ["The plasma frequency is 7.23 eV in the ab plane and 6.42 along c, with a root mean square of 6.97. On their own k-mesh, these sums have 0.42 states per eV and atom at the Fermi level.", "The resistivity times λ is 10.6 × 10⁻¹⁶ Ω m² in the ab plane and 12.6 along c, with a harmonic mean of 11.2."]}, "run_times": {"this_property": ["r²SCAN single point with band energies (12 atoms, 144 k-points, bands at 40 k-points): 26 s on 4 vCPUs (AMD EPYC).", "r²SCAN single point with band energies, 17 runs (12 atoms, 144 k-points): from 16 s (bands at 84 k-points) to 70 s (bands at 1,523 k-points) on 16 vCPUs, summing to 13 min.", "BoltzTraP2, band interpolation and Boltzmann transport, 6 runs (12 atoms): from 14 s (9 bands, 40 irreducible k-points) to 2.4 min (10 bands, 3,045 irreducible k-points) on 4 vCPUs (AMD EPYC), summing to 4.5 min.", "BoltzTraP2, band interpolation and Boltzmann transport (12 atoms, 10 bands, 8,265 irreducible k-points): 4.9 min on 32 vCPUs (Intel Xeon).", "Together these used 6.3 vCPU-hours."]}}